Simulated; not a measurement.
{"formula": "YAu6In", "space_group": "Pmm2", "property": "electric field gradients and quadrupole couplings", "method": {"name": "r²SCAN", "program": "dft", "known_error": "These runs use's own PAW data, which differ from the ground state's."}, "notes": ["The gradients are for atoms at rest. Vzz is the tensor's principal value of largest size. A coupling is the size of eQVzz/h, for the isotope's tabulated quadrupole moment Q (Stone, IAEA, INDC(NDS)-0833, 2021). A site's number counts its element's sites in the structure's order.", "Spin–orbit coupling is left out, which can move the gradients at and beside Au and In. In our tests it moved some heavy elements' by next to nothing, and Bi's in Bi₂Se₃ by over half."], "caution": "Some of these results are doubtful; see the notes after them.", "structure": {"cell": {"a": 5.015, "b": 5.879, "c": 5.168}, "sites": [["Y", "1a", 0, 0, 0], ["Au", "1b", 0, 0.5, 0.0021], ["Au", "1c", 0.5, 0, 0.6807], ["Au", "2g", 0, 0.2584, 0.5007], ["Au", "2h", 0.5, 0.2504, 0.1859], ["In", "1d", 0.5, 0.5, 0.6914]], "relaxed_in": "r²SCAN", "starting_structure": "a calculated one from the Open Quantum Materials Database"}, "values": {"sites": {"Y": {"Vzz_1e21_V_per_m2": 3.56, "asymmetry": 0.34}, "Au1": {"Vzz_1e21_V_per_m2": 27.5, "asymmetry": 0.63, "Vzz_axis": "along b (towards a neighbouring Y)", "isotope": "197Au", "quadrupole_coupling_size_MHz": 363, "highest_NQR_line_MHz": 193}, "Au2": {"Vzz_1e21_V_per_m2": -9.92, "asymmetry": 0.99, "isotope": "197Au", "quadrupole_coupling_size_MHz": 131, "highest_NQR_line_MHz": 75.6}, "Au3": {"Vzz_1e21_V_per_m2": -4.27, "asymmetry": 0.56, "Vzz_axis": "towards a neighbouring Au", "isotope": "197Au", "quadrupole_coupling_size_MHz": 56.5, "highest_NQR_line_MHz": 29.7}, "Au4": {"Vzz_1e21_V_per_m2": 7.43, "asymmetry": 0.15, "Vzz_axis": "along a", "isotope": "197Au", "quadrupole_coupling_size_MHz": 98.3, "highest_NQR_line_MHz": 49.4}, "In": {"Vzz_1e21_V_per_m2": -1.98, "asymmetry": 0.4, "isotope": "115In", "quadrupole_coupling_size_MHz": 36.9, "highest_NQR_line_MHz": 6.07}}}, "ground_state": {"method": "r²SCAN", "program": "dft", "energy_above_hull_meV_per_atom": 41, "magnetic_order": "none"}, "notes_on_the_results": {"notes": ["By Löwdin's projections in the DFT code, Au1's d orbitals hold 9.70 electrons, and dxy + dx²−y² − (dxz + dyz)/2 − dz² is +0.04, with z along the axis of Vzz; Au2's d orbitals hold 9.69 electrons, and dxy + dx²−y² − (dxz + dyz)/2 − dz² is −0.01, with z along the axis of Vzz; Au4's d orbitals hold 9.70 electrons, and dxy + dx²−y² − (dxz + dyz)/2 − dz² is +0.01, with z along the axis of Vzz. These counts move charge from anions to cations, so they compare only between sites with like neighbours, and to about 0.03 electron. A positive imbalance makes Vzz more positive, but uneven p orbitals, which aren't counted, often outweigh it.", "The gradient at Au1, Au2, Au3 and Au4 is less sure than the known error says. Those of linear gold(I) were 11 to 38% too small, and those of square-planar gold(III) up to 1.9 mm/s off, most of all where the measured one is near zero.", "At Y and In, a coarser mesh of k-points may change the gradient by up to a quarter, or by 0.04 × 10²¹ V/m² where it is small.", "Where the asymmetry is near 1, Vzz's sign and axis say little.", "The remaining notes are on the crystal's structure and ground state.", "Another structure of this formula, one from Alexandria in space group C2/m, lies 12 meV per atom below the crystal."]}, "run_times": {"this_property": ["r²SCAN single point with electric field gradients (8 atoms, 2,592 k-points): 3.6 min on 4 vCPUs (Intel Xeon).", "r²SCAN single point with electric field gradients on a coarser k-mesh as a check (8 atoms, 1,260 k-points): 72 s on 4 vCPUs (Intel Xeon).", "r²SCAN single point (8 atoms, 588 k-points): 1.8 min on 4 vCPUs (Intel Xeon).", "Together these used 26 vCPU-minutes."]}}